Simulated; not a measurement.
{"fragment": "OOH", "formula": "HO2", "face": "W(110)", "about": "Part of a network of reactions for the thermal atomic layer deposition of W on itself. The slab was cut from the crystal at rev-vdW-DF2's lattice (a = 3.172 Å), and is 6.7 Å thick, with its lowest 50% of atoms held. In rev-vdW-DF2's tests of this slab with Cl, CO and an adatom, a finer k-mesh than the energies' moved an energy of adsorption by up to 0.04 eV (2.1%), a wider cell (where the site was the same) by 0.010 eV (0.5%), and more held layers by 0.02 eV (0.8%), where the percentages are of those energies' mean size.", "method": "Plane-wave PAW DFT. rev-vdW-DF2 made the structures and vibrations, from starts that learned potentials proposed, and r²SCAN+rVV10, optB88-vdW and RPBE are single points on those structures. optB88-vdW is close kin to rev-vdW-DF2, so their agreement shows little, and RPBE has no dispersion, so it binds large fragments too weakly. A star marks what is adsorbed. Each fragment is alone in its cell on a clean face, where a film that grows is crowded and rough. Energies are electronic, with no zero-point energy unless they say so. The slab is W64, with its lowest 32 atoms held, in a cell of 1.14 nm² by 22.5 Å, with a dipole correction. Its k-mesh is 3×3 for structures and 3×3 for energies, which are extrapolated from a Gaussian smearing of 0.2 eV. Each energy had a search for lower electronic states. rev-vdW-DF2's also tested for a magnet, and the other methods have spin only where it found one. Free molecules and solids were relaxed in rev-vdW-DF2 too, in cells and meshes of their own, and each method has one cutoff for them and the slab. Atoms count as bonded within 1.22 times the sum of their covalent radii plus 0.1 Å, and hollows of different stacking aren't told apart. Wavenumbers are with the slab held still, so by the reduced mass the stretch of a bond to one of its atoms is too low, by up to about half where that atom is much the lighter.", "search": "The learned potential PET-MAD relaxed 40 starts, which were made by docking it at random sites. It then tried 16 changes to the lowest. Another learned potential relaxed 96 more starts. DFT relaxed 4 of the proposed structures.", "known_errors": ["Against 9 binding energies of H, O and small molecules on Ru, Rh and Ir, derived from measurements, the mean absolute error was 0.33 eV (29% of the mean size) in rev-vdW-DF2, 0.49 (43%) in r²SCAN+rVV10, 0.33 (29%) in optB88-vdW and 0.29 (25%) in RPBE. In rev-vdW-DF2, all of them were too strong. RPBE's error is mostly that of NH₃ and two alkanes, which it binds too weakly or not at all. In rev-vdW-DF2, 7 differences between them of over 0.2 eV (0.61 on average) were 25% off, and 100% had the right sign. So rev-vdW-DF2 missed our pass mark (0.2 eV and 25%, with differences under 50% off and 85% right in sign). Trends between faces are barely tested. No measured case had a halogen, a precursor or a large ligand, or was on Mo or a compound.", "A random 75 early fragments were searched again, about three times as hard and from another seed. In rev-vdW-DF2 that found a state over 0.1 eV lower (3% of a mean formation energy) in 6 of them, by at most 0.8 eV. The larger ones among them had had about 50 to 65 starts on PET-MAD, where later ones have 112."], "first_starts_that_became_something_else_on_PET-MAD": {"OH* + O*": 38, "H* + 2 O*": 1}, "formation_energy_eV": {"reaction": "2 H2O(g) → OOH* + 1.5 H2(g)", "rev-vdW-DF2": 2.29, "r²SCAN+rVV10": 2.45, "optB88-vdW": 2.19, "RPBE": 2.77, "range": "0.58 eV, 24% of their mean size (0.26 eV without RPBE)", "signs": "agree"}, "in_rev-vdW-DF2": {"bonded": "O to 1 W", "bonds_to_the_slab_Å": {"O1–W(s)": [1.92]}, "own_bonds_Å": {"O1–O2": 1.47, "O2–H3": 0.99}, "bader_charge_e": -0.59, "bader_charges_e": {"O1": -0.56, "O2": -0.52, "H3": 0.49}, "work_function_eV": {"clean": 5.02, "with_it": 5.38}, "d_band_centre_of_the_bonded_atoms_when_clean_eV": 0.0, "largest_move_of_a_slab_atom_Å": 0.19, "wavenumbers_cm-1": "13 77 142 228 250 493 673 1296 3300", "structure_Å": "O1 0.00 0.00 2.10; O2 0.82 0.76 3.05; H3 1.28 1.40 2.44; W(s) 0.02 0.23 0.19"}, "doubts": ["Some of these results are doubtful; see the notes after them."], "notes_on_the_results": {"doubts": ["In DFT 1 of its 4 starts didn't stay whole, and the lowest of those became OH* + O*, so this minimum may be a high and short-lived one, whose energy is no guide to how strongly the face binds it."]}, "run_times": ["a search for a fragment's poses with the learned potential PET-MAD (67 atoms): 143 s on 16 vCPUs (AMD EPYC).", "relaxations with a learned potential, and not DFT (67 atoms): 9 s on one shared H100.", "rev-vdW-DF2 relaxation of a slab, 5 runs (64 to 67 atoms): 78 to 2,528 s each on 16 vCPUs (AMD EPYC, Intel Xeon).", "rev-vdW-DF2 single point on a slab, with a search for lower electronic states, 3 runs (64 to 67 atoms): 35 to 390 s each on 16 vCPUs (AMD EPYC, Intel Xeon).", "r²SCAN+rVV10 single point on a slab, with a search for lower electronic states, 2 runs (64 to 67 atoms): 196 to 388 s each on 16 vCPUs (Intel Xeon).", "optB88-vdW single point on a slab, with a search for lower electronic states, 2 runs (64 to 67 atoms): 42 to 75 s each on 16 vCPUs (AMD EPYC).", "RPBE single point on a slab, with a search for lower electronic states, 2 runs (64 to 67 atoms): 36 to 46 s each on 16 vCPUs (AMD EPYC, Intel Xeon).", "rev-vdW-DF2 force constants of an adsorbate by finite differences in the DFT code (67 atoms): 1,013 s on 16 vCPUs (Intel Xeon)."]}